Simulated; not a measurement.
{"fragment": "Rh(acac)(cod)", "formula": "RhC13H19O2", "covered_by": "B*, 37 in the cell, or 23.5 a nm²", "abbreviations": {"acac": "acetylacetonate, C5H7O2", "cod": "1,5-cyclooctadiene, C8H12"}, "face": "Rh(111)", "about": "Part of a network of reactions for the thermal atomic layer deposition of Rh on itself. The slab was cut from the crystal at rev-vdW-DF2's lattice (a = 3.811 Å), and is 6.6 Å thick, with its lowest 50% of atoms held. In rev-vdW-DF2's tests of this slab with Cl, CO and an adatom, a finer k-mesh than the energies' moved an energy of adsorption by up to 0.01 eV (0.6%), a wider cell (where the site was the same) by 0.04 eV (2.1%), and more held layers by 0.06 eV (3.0%), where the percentages are of those energies' mean size. The clean slab has no moment in rev-vdW-DF2, but r²SCAN+rVV10 has a magnetic state that is 3 meV an atom lower, which isn't used.", "method": "Plane-wave PAW DFT in our DFT code. rev-vdW-DF2 made the structures and vibrations, from starts that learned potentials proposed, and r²SCAN+rVV10, optB88-vdW and RPBE are single points on those structures. optB88-vdW is close kin to rev-vdW-DF2, so their agreement shows little. RPBE has no dispersion, so it binds large fragments too weakly, to the slab and to each other. A star marks what is adsorbed. Energies are electronic, with no zero-point energy unless they say so. PET-MAD ran with D3 dispersion. The slab is Rh100, with its lowest 50 atoms held, in a cell of 1.57 nm² by 27.5 Å, with a dipole correction. Its k-mesh is 2×2 shifted for structures and 3×3 for energies, which are extrapolated from a Gaussian smearing of 0.2 eV. Each energy had a search for lower electronic states. rev-vdW-DF2's also tested for a magnet, and the other methods have spin only where it found one. In a bond or a structure the slab's atoms are marked (s) and the layer's (l), and z is from the slab's highest atom under the layer alone. Atoms count as bonded within 1.22 times the sum of their covalent radii plus 0.1 Å, and hollows of different stacking aren't told apart. Wavenumbers are with the slab held still, so by the reduced mass the stretch of a bond to one of its atoms is too low, by up to about half where that atom is much the lighter. The layer is held still too, so the stretch of a heavy atom's bond to one of its light atoms can be several times too low. The layer serves as the surface. Its atoms stay near their places in the lowest arrangement found in which all touch the slab, and none of the slab's moves by over about 1.8 Å. Each energy is taken against that layer alone. Whatever the equation names is added to the whole layer. Whether such a layer would form, or last at a process's temperature, isn't tested here.", "the_layer_alone_in_rev-vdW-DF2": {"copies_by_their_bonds": {"B to 3 Rh": 19, "B to 2 Rh": 11, "B to 1 Rh": 7}, "contacts_of_bonding_length_between_copies": {"B–B": 61}}, "known_errors": ["Against 9 binding energies of H, O and small molecules on Ru, Rh and Ir, derived from measurements, the mean absolute error was 0.33 eV (29% of the mean size) in rev-vdW-DF2, 0.49 (43%) in r²SCAN+rVV10, 0.33 (29%) in optB88-vdW and 0.29 (25%) in RPBE. In rev-vdW-DF2, all of them were too strong. RPBE's error is mostly that of NH₃ and two alkanes, which it binds too weakly or not at all. In rev-vdW-DF2, 7 differences between them of over 0.2 eV (0.61 on average) were 25% off, and 100% had the right sign. So rev-vdW-DF2 missed our pass mark (0.2 eV and 25%, with differences under 50% off and 85% right in sign). Trends between faces are barely tested. No measured case had a halogen, a precursor or a large ligand, or was on Mo or a compound.", "In all 26 whole reactions that were checked against tabulated enthalpies (of metal halides, carbonyls and RuO₄), all four methods put the way from the gaseous precursor to the film too far uphill, by a mean 1.6 to 1.9 eV a molecule (47% to 57% of the mean size). Their spread doesn't show this error, and how it's shared among the steps is unknown.", "That check is of clean faces. Among spectators only two values were checked, water's binding among O on Ru and CO's barrier to burning among O on Rh (with 0.44 of a layer, against the measured 0.5), and the mean absolute error was 0.18 eV (20% of the mean size) in rev-vdW-DF2, 0.33 (37%) in r²SCAN+rVV10, 0.18 (21%) in optB88-vdW and 0.27 (30%) in RPBE. These are too few for a pass.", "A lower arrangement may exist. A fragment that is no step's reactant has seldom had such a start.", "Of 161 random states and tops on covered faces, a search twice as long from another seed found one lower by over 0.1 eV for 29 (18%), by 1.12 eV at most, and only a higher one for 25. It found one for 1 of the 2 that had none.", "In 14 random cases with no spin in the narrower cells, VASP's r²SCAN+rVV10 gave the saddles' heights over their two ends within 0.008 eV of this program's on average (1.0% of their mean size), and 0.04 eV at worst."], "search": "The learned potential PET-MAD relaxed 112 starts, and then 96 changes to the lowest. The starts brought the free molecule down onto the layer, and as that could bond its centre to the surface, 72 more were docked. Another learned potential relaxed the lowest again, with more starts. DFT relaxed 5 of the proposed structures. The given state is from one that was taken from the path of a step.", "reaction": "Rh(acac)(cod)(g) → Rh(acac)(cod)*", "its_energy_eV": {"covered": {"rev-vdW-DF2": -2.63, "r²SCAN+rVV10": -2.76, "optB88-vdW": -2.74, "RPBE": -0.21, "range": "2.55 eV, 122% of their mean size (0.13 eV without RPBE)", "signs": "agree"}, "clean": {"rev-vdW-DF2": -2.69, "r²SCAN+rVV10": -3.38, "optB88-vdW": -2.74, "RPBE": 0.5}}, "rise_from_the_clean_face_eV": {"rev-vdW-DF2": 0.05, "r²SCAN+rVV10": 0.61, "optB88-vdW": 0.0, "RPBE": -0.71, "range": "1.32 eV, 385% of their mean size (0.61 eV without RPBE)", "signs": "differ, but only by RPBE's"}, "in_rev-vdW-DF2": {"bonded": "Rh to 2 B; C to 1 B (×2)", "bonded_on_the_clean_face": "Rh to 2 Rh; C to 1 Rh (×3); O to 1 Rh (×2)", "bonds_to_the_slab_Å": {"Rh1–B(l)": [2.05, 2.26], "C8–B(l)": [1.66], "C18–B(l)": [1.61]}, "own_bonds_Å": {"C2–C6": 1.5, "Rh1–O7": 2.29, "C6–O7": 1.24, "C6–C8": 1.5, "C8–C10": 1.49, "C10–C11": 1.5, "Rh1–O15": 2.29, "C10–O15": 1.24, "Rh1–C16": 2.08, "C16–C18": 1.52, "C18–C20": 1.53, "C20–C23": 1.53, "Rh1–C26": 2.14, "C23–C26": 1.51, "Rh1–C28": 2.18, "C26–C28": 1.42, "C28–C30": 1.52, "C16–C33": 1.53, "C30–C33": 1.54}, "bader_charge_e": -0.64, "bader_charges_e": {"Rh1": 0.49, "C2": -0.0, "C6": 0.92, "O7": -1.1, "C8": -0.46, "C10": 0.91, "C11": -0.01, "O15": -1.11, "C16": -0.08, "C18": -0.47, "C20": 0.05, "C23": 0.05, "C26": -0.07, "C28": -0.1, "C30": 0.06, "C33": 0.04}, "work_function_eV": {"the_layer_alone": 5.3, "with_it": 4.15}, "structure_Å": "Rh1 0.00 0.00 3.62; C2 4.25 1.18 4.77; H3 4.64 0.16 4.67; H4 4.17 1.44 5.84; H5 4.94 1.90 4.31; C6 2.88 1.29 4.16; O7 2.26 0.26 3.88; C8 2.36 2.68 3.93; H9 3.05 3.42 4.35; C10 0.97 2.97 4.38; C11 0.67 4.41 4.70; H12 -0.41 4.56 4.80; H13 1.06 5.07 3.90; H14 1.18 4.71 5.63; O15 0.07 2.13 4.46; C16 -1.98 0.09 4.27; H17 -2.29 1.04 3.80; C18 -2.86 -1.04 3.77; H19 -3.89 -0.82 4.14; C20 -2.50 -2.40 4.38; H21 -3.19 -3.17 3.98; H22 -2.71 -2.37 5.46; C23 -1.07 -2.89 4.13; H24 -0.92 -3.83 4.69; H25 -0.96 -3.17 3.07; C26 0.08 -1.97 4.47; H27 1.04 -2.36 4.11; C28 0.18 -1.04 5.53; H29 1.20 -0.84 5.89; C30 -0.94 -0.68 6.48; H31 -0.52 -0.18 7.37; H32 -1.44 -1.59 6.85; C33 -1.94 0.27 5.79; H34 -1.64 1.31 6.00; H35 -2.97 0.15 6.20; B(l) 0.14 0.82 1.52; B(l) 0.23 -0.94 1.82; B(l) 2.41 2.89 2.28; B(l) -2.96 -0.88 2.17"}, "notes": ["Rh(acac)(cod)* is bound differently on the clean face (Rh to 2 Rh; C to 1 Rh (×3); O to 1 Rh (×2)), so the two faces' values are of unlike states."], "doubts": ["Some of these results are doubtful; see the notes after them."], "notes_on_the_results": {"doubts": ["Rh(acac)(cod)* moves an atom of the slab or the layer by 0.94 Å, so it doesn't simply lie on the face as that was cut.", "In rev-vdW-DF2 1 of 5 starts of Rh(acac)(cod)* didn't stay as they were. The lowest of those left the surface or changed its bonds, 0.33 eV above the given state."]}, "run_times": ["a search for a fragment's layers with the learned potential PET-MAD (137 atoms): 9,647 s on 16 vCPUs (Intel Xeon).", "anneals by molecular dynamics, and relaxations with a learned potential, and not DFT (137 atoms): 132 s on one shared H100.", "relaxations with a learned potential, and not DFT, 2 runs (137 to 172 atoms): 2 to 62 s each on one shared H100.", "rev-vdW-DF2 relaxation of a slab in our DFT code, 10 runs (137 to 172 atoms): 223 to 1,574 s each on 16 vCPUs (AMD EPYC, Intel Xeon).", "rev-vdW-DF2 single point on a slab in our DFT code, with a search for lower electronic states, 2 runs (137 atoms): 65 to 3,332 s each on 16 vCPUs (AMD EPYC, Intel Xeon).", "a search for a fragment's poses with the learned potential PET-MAD (172 atoms): 5,333 s on 16 vCPUs (Intel Xeon).", "a run of our DFT code that needed more memory, 2 runs (137 to 172 atoms): 1,018 to 1,527 s each on 16 vCPUs (AMD EPYC, Intel Xeon).", "rev-vdW-DF2 single point on a slab in our DFT code, with a search for lower electronic states, 2 runs (137 to 172 atoms): 461 to 565 s each on 32 vCPUs (AMD EPYC).", "r²SCAN+rVV10 single point on a slab in our DFT code, with a search for lower electronic states, 2 runs (137 to 172 atoms): 564 to 634 s each on 16 vCPUs (AMD EPYC, Intel Xeon).", "optB88-vdW single point on a slab in our DFT code, with a search for lower electronic states, 2 runs (137 to 172 atoms): 489 to 504 s each on 16 vCPUs (Intel Xeon).", "RPBE single point on a slab in our DFT code, with a search for lower electronic states, 2 runs (137 to 172 atoms): 116 to 590 s each on 16 vCPUs (AMD EPYC, Intel Xeon).", "rev-vdW-DF2 force constants of an adsorbate by finite differences in our DFT code, 6 runs (172 atoms): 1,304 to 7,073 s each on 16 vCPUs (AMD EPYC, Intel Xeon)."]}